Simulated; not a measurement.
{"subject": "Diffusion of Cu along the Σ3 (112)[1-10] symmetric tilt boundary of W (bcc)", "series": ["Solutes and the host's own atoms diffusing along the Σ3 (112)[1-10] symmetric tilt boundary of W (bcc), in which the moving element changes", "Diffusion of Cu along grain boundaries of W (bcc), in which the boundary changes", "Diffusion of Cu along the Σ3 (112)[1-10] symmetric tilt boundary of metals, in which the host changes"], "method": "Plane-wave PAW r²SCAN, at a cutoff of 450 eV, with no spin–orbit coupling, zero-point energy, tunnelling or entropy. The periodic cell has 120 sites and one defect, 9.0 Å from its images. Its size is fixed, as are the atoms at its second boundary, 13.0 Å away. The perfect crystal's cell has 128 sites, and meshes that are about as dense. A learned potential proposed the defect's forms and the hops between them, some of several atoms at once, within about 4.5 Å of the boundary. An optimiser of ours then relaxed on r²SCAN's forces the forms that might be lowest, and the forms and saddles of the lowest routes, aiming at 0.03 eV/Å, on 6 k-points and with a Gaussian smearing of 0.25 eV. Those runs had no spin. It passed by those of the host's hops that the potential, corrected by the case's DFT results, put about 0.3 eV or more under their route's top. Hops in which atoms pass from site to site in a ring round the cell were left out. Each relaxed hop was traced from end to end, in steps that move no atom by more than about 1 Å, so a short one may have no points but its ends and its top. No frequencies were calculated. Each energy is a single point on 30 k-points, with a search for lower electronic states, extrapolated from a smearing of 0.15 eV. There the program solves a few k-points and interpolates to the rest, and the search's trials take a coarser mesh. The other methods are such single points on r²SCAN's deciding structures, on 30 k-points, scaled to their own volume of W: PBEsol (360 eV, lengths × 0.9952) and RPBE (360 eV, lengths × 1.0091). Lengths, charges and moments are r²SCAN's. A route is a chain of hops that carries Cu on without end, at least partly along the named direction, and its migration barrier is its highest point over that defect's lowest form. A guest and its vacancy or extra atom travel together, within about half the cell's width, so routes on which they part are left out. Each activation energy counts from the lowest state in its own cell, so where the boundary binds the mover it can have a higher one than the crystal and still carry more. An activation energy adds the cost of forming that defect from the lowest state of Cu in the same cell, with the host's atoms taken from or given to the perfect crystal.", "known_errors": "In random cases without a gap, a second search, twice as hard and on another potential, changed the easiest direction's value by 0.03 eV on average (2% of the mean value), and by over 0.1 eV in 4 of 32, and the other direction's by 0.02 eV on average (1% of the mean value), and by over 0.1 eV in 3 of 32. In tests, mostly of metals' grain boundaries, a new search in a cell of about twice the area changed the easiest direction's value by 0.15 eV on average (8% of the mean value), and by over 0.1 eV in 7 of 12, and the other direction's by 0.13 eV on average (6% of the mean value), and by over 0.1 eV in 3 of 11. One ordered boundary or interface at 0 K isn't a real one, which is more disordered and has many routes.", "lab_check": "This sort missed its lab check, of activation energies in metals. Differences between guests in one metal were off by 0.41 eV, or 148% of their measured size. Differences between metals' self-diffusion were off by 0.50 eV, or 54% of their measured size. Most guests' measurements are of the triple product, which includes segregation, and were compared with the route's top over the guest in the perfect crystal. The median of three of our higher-energy boundaries stood for a polycrystal. Each was taken in its easiest direction, though a real polycrystal needs the harder ones too.", "clean_boundary": {"method": "r²SCAN", "crystal": "bcc", "sigma": 3, "disorientation_deg": 60.0, "energy_J_m2": 0.831, "excess_volume_A": 0.09, "work_of_separation_J_m2": 6.65, "roomiest_hole_radius_A": 1.97, "roomiest_hole_radius_in_the_bulk_A": 1.77, "repeat_in_coincidence_cells": 1, "found_by": "A search of 3,727 trials on interatomic potentials, ranked by the learned PET-MAD, varied the grains' slide, the boundary's number of atoms and its repeat, at the crystal's composition. r²SCAN relaxed the lowest candidates, and this is the lowest of those that ended soundly, or the simplest that ties with it."}, "doubts": ["Some of these results are doubtful; see the notes after them."], "in_the_perfect_crystal": [{"defect": "Cu on a site", "searched": {"PET-MAD": {"starts": 5, "forms": 1}, "r²SCAN": {"forms": 1}}, "forms": [{"form": "A", "Cu": {"neighbours_A": {"W": [2.75, 2.75, 2.75, 2.75, 2.75, 2.75, 2.75, 2.75, 3.13, 3.13, 3.13, 3.13, 3.13, 3.13]}, "next_atom_beyond_those_A": 4.48, "Voronoi_volume_A3": 15.8, "from_the_nearest_W_site_A": 0.0, "Bader_charge_e": -0.23}, "over_the_lowest_form_eV": {"r²SCAN": 0.0}}], "lowest_form_over_the_lowest_state_of_Cu_here_eV": {"r²SCAN": 0.0, "PBEsol": 0.0, "RPBE": 0.0}}, {"defect": "Cu in place of W, with one W vacancy", "searched": {"PET-MAD": {"starts": 25, "forms": 6, "paths": 17}, "r²SCAN": {"forms": 2, "paths": 2, "further_tops_looked_at": 4}}, "forms": [{"form": "A", "Cu": {"neighbours_A": {"W": [2.7, 2.7, 2.7, 2.78, 2.78, 2.78, 2.9, 3.02, 3.02, 3.02, 3.23, 3.24, 3.24]}, "next_atom_beyond_those_A": 4.31, "Voronoi_volume_A3": 17.5, "from_the_nearest_W_site_A": 0.16, "Bader_charge_e": -0.23}, "emptiest_W_site_before_it_was_emptied": {"neighbours_A": {"W": [2.74, 2.74, 2.74, 2.74, 2.74, 2.74, 2.74, 2.74, 3.17, 3.17, 3.17, 3.17, 3.17, 3.17]}, "next_atom_beyond_those_A": 4.48, "Voronoi_volume_A3": 15.9}, "nearest_atom_to_that_site_now_A": 2.58, "Cu_to_that_A": 2.58, "over_the_lowest_form_eV": {"r²SCAN": 0.0}}, {"form": "B", "Cu": {"neighbours_A": {"W": [2.71, 2.71, 2.71, 2.72, 2.76, 2.76, 2.76, 2.76, 3.12, 3.13, 3.13, 3.13, 3.17]}, "next_atom_beyond_those_A": 4.44, "Voronoi_volume_A3": 16.0, "from_the_nearest_W_site_A": 0.03, "Bader_charge_e": -0.34}, "emptiest_W_site_before_it_was_emptied": {"neighbours_A": {"W": [2.74, 2.74, 2.74, 2.74, 2.74, 2.74, 2.74, 2.74, 3.17, 3.17, 3.17, 3.17, 3.17, 3.17]}, "next_atom_beyond_those_A": 4.48, "Voronoi_volume_A3": 15.9}, "nearest_atom_to_that_site_now_A": 2.71, "Cu_to_that_A": 3.14, "over_the_lowest_form_eV": {"r²SCAN": 0.43}}], "lowest_form_over_the_lowest_state_of_Cu_here_eV": {"r²SCAN": 3.37, "PBEsol": 3.24, "RPBE": 3.01}, "main_hops": [{"hop": 1, "between_forms": ["A", "A"], "atoms_that_move_A": [["Cu", 2.42]], "Cu_at_the_top": {"neighbours_A": {"W": [2.63, 2.63, 2.63, 2.63, 2.63, 2.63]}, "next_atom_beyond_those_A": 3.4, "Voronoi_volume_A3": 19.1, "Bader_charge_e": -0.21}, "top_over_its_two_ends_eV": {"r²SCAN": [0.54, 0.54]}, "top_over_the_lowest_form_eV": {"r²SCAN": 0.54}}, {"hop": 2, "between_forms": ["A", "B"], "atoms_that_move_A": [["W", 2.65]], "W_at_the_top": {"neighbours_A": {"W": [2.62, 2.63, 2.72, 2.72, 2.72], "Cu": [2.64]}, "next_atom_beyond_those_A": 3.18, "Voronoi_volume_A3": 19.3, "Bader_charge_e": 0.15}, "top_over_its_two_ends_eV": {"r²SCAN": [1.93, 1.5]}, "top_over_the_lowest_form_eV": {"r²SCAN": 1.93}}], "lowest_route_in_any_direction": {"hops_in_a_repeat": 5, "repeat_A": 2.74, "highest_hop": 2, "migration_barrier_eV": {"r²SCAN": 1.93, "PBEsol": 1.77, "RPBE": 1.74}}}, {"defect": "Cu as an interstitial, or on a site beside an interstitial W atom", "not_calculated": "The learned potential put this defect's forms, and any routes that it found, over 1 eV above another's."}], "at_the_boundary": [{"defect": "Cu on a site", "searched": {"PET-MAD": {"starts": 20, "forms": 4}, "r²SCAN": {"forms": 1}}, "forms": [{"form": "A", "Cu": {"height_A": 1.41, "neighbours_A": {"W": [2.69, 2.69, 2.7, 2.71, 2.74, 2.75, 2.81, 2.81, 3.06, 3.1, 3.11, 3.18, 3.18]}, "next_atom_beyond_those_A": 3.9, "Voronoi_volume_A3": 15.9, "from_the_nearest_W_site_A": 0.04, "Bader_charge_e": -0.3}, "over_the_lowest_form_eV": {"r²SCAN": 0.0}}], "lowest_form_over_the_lowest_state_of_Cu_here_eV": {"r²SCAN": 0.0, "PBEsol": 0.0, "RPBE": 0.0}}, {"defect": "Cu in place of W, with one W vacancy", "searched": {"PET-MAD": {"starts": 111, "forms": 88, "paths": 242}, "r²SCAN": {"forms": 13, "paths": 9, "further_tops_looked_at": 5}}, "forms": [{"form": "A", "Cu": {"height_A": 1.35, "neighbours_A": {"W": [2.63, 2.65, 2.66, 2.78, 2.83, 2.84, 2.94, 2.99, 3.0, 3.0]}, "next_atom_beyond_those_A": 3.31, "Voronoi_volume_A3": 17.7, "from_the_nearest_W_site_A": 0.25, "Bader_charge_e": -0.26}, "emptiest_W_site_before_it_was_emptied": {"height_A": 1.37, "neighbours_A": {"W": [2.72, 2.73, 2.73, 2.74, 2.74, 2.74, 2.79, 2.79, 3.15, 3.16, 3.16, 3.19, 3.19]}, "next_atom_beyond_those_A": 3.88, "Voronoi_volume_A3": 16.2}, "nearest_atom_to_that_site_now_A": 2.49, "Cu_to_that_A": 2.49, "over_the_lowest_form_eV": {"r²SCAN": 0.0}}, {"form": "B", "Cu": {"height_A": 1.4, "neighbours_A": {"W": [2.66, 2.68, 2.72, 2.72, 2.76, 2.76, 2.84, 3.03, 3.03, 3.14, 3.25, 3.26]}, "next_atom_beyond_those_A": 3.69, "Voronoi_volume_A3": 17.6, "from_the_nearest_W_site_A": 0.13, "Bader_charge_e": -0.26}, "emptiest_W_site_before_it_was_emptied": {"height_A": 1.37, "neighbours_A": {"W": [2.72, 2.73, 2.73, 2.74, 2.74, 2.74, 2.79, 2.79, 3.15, 3.16, 3.16, 3.19, 3.19]}, "next_atom_beyond_those_A": 3.88, "Voronoi_volume_A3": 16.2}, "nearest_atom_to_that_site_now_A": 2.6, "Cu_to_that_A": 2.62, "over_the_lowest_form_eV": {"r²SCAN": 0.14}}, {"form": "C", "Cu": {"height_A": 1.37, "neighbours_A": {"W": [2.66, 2.69, 2.69, 2.72, 2.73, 2.79, 2.81, 2.81, 3.02, 3.11, 3.11, 3.15, 3.15]}, "next_atom_beyond_those_A": 3.93, "Voronoi_volume_A3": 15.8, "from_the_nearest_W_site_A": 0.09, "Bader_charge_e": -0.33}, "emptiest_W_site_before_it_was_emptied": {"height_A": 1.37, "neighbours_A": {"W": [2.72, 2.73, 2.73, 2.74, 2.74, 2.74, 2.79, 2.79, 3.15, 3.16, 3.16, 3.19, 3.19]}, "next_atom_beyond_those_A": 3.88, "Voronoi_volume_A3": 16.2}, "nearest_atom_to_that_site_now_A": 2.6, "Cu_to_that_A": 3.82, "over_the_lowest_form_eV": {"r²SCAN": 0.29}}, {"form": "D", "Cu": {"height_A": 2.55, "neighbours_A": {"W": [2.69, 2.71, 2.73, 2.76, 2.77, 2.77, 2.92, 2.98, 3.01, 3.07, 3.24, 3.24, 3.25]}, "next_atom_beyond_those_A": 4.27, "Voronoi_volume_A3": 17.6, "from_the_nearest_W_site_A": 0.19, "Bader_charge_e": -0.23}, "emptiest_W_site_before_it_was_emptied": {"height_A": 1.37, "neighbours_A": {"W": [2.72, 2.73, 2.73, 2.74, 2.74, 2.74, 2.79, 2.79, 3.15, 3.16, 3.16, 3.19, 3.19]}, "next_atom_beyond_those_A": 3.88, "Voronoi_volume_A3": 16.2}, "nearest_atom_to_that_site_now_A": 2.54, "Cu_to_that_A": 2.54, "over_the_lowest_form_eV": {"r²SCAN": 0.41}}, {"form": "E", "Cu": {"height_A": 1.47, "neighbours_A": {"W": [2.67, 2.71, 2.72, 2.75, 2.75, 2.78, 2.96, 2.96, 3.0, 3.02, 3.23, 3.25]}, "next_atom_beyond_those_A": 3.86, "Voronoi_volume_A3": 17.7, "from_the_nearest_W_site_A": 0.19, "Bader_charge_e": -0.29}, "emptiest_W_site_before_it_was_emptied": {"height_A": 2.63, "neighbours_A": {"W": [2.73, 2.73, 2.74, 2.74, 2.74, 2.75, 2.75, 2.78, 3.16, 3.16, 3.16, 3.16, 3.17, 3.21]}, "next_atom_beyond_those_A": 4.47, "Voronoi_volume_A3": 15.9}, "nearest_atom_to_that_site_now_A": 2.54, "Cu_to_that_A": 2.54, "over_the_lowest_form_eV": {"r²SCAN": 0.42}}, {"form": "F", "Cu": {"height_A": 1.29, "neighbours_A": {"W": [2.7, 2.73, 2.73, 2.76, 2.76, 2.77, 2.79, 3.11, 3.11, 3.13, 3.18, 3.18]}, "next_atom_beyond_those_A": 3.72, "Voronoi_volume_A3": 18.0, "from_the_nearest_W_site_A": 0.11, "Bader_charge_e": -0.26}, "emptiest_W_site_before_it_was_emptied": {"height_A": 1.37, "neighbours_A": {"W": [2.72, 2.73, 2.73, 2.74, 2.74, 2.74, 2.79, 2.79, 3.15, 3.16, 3.16, 3.19, 3.19]}, "next_atom_beyond_those_A": 3.88, "Voronoi_volume_A3": 16.2}, "nearest_atom_to_that_site_now_A": 2.66, "Cu_to_that_A": 2.66, "over_the_lowest_form_eV": {"r²SCAN": 0.49}}, {"form": "G", "Cu": {"height_A": 2.67, "neighbours_A": {"W": [2.69, 2.69, 2.75, 2.75, 2.76, 2.76, 2.94, 2.97, 2.98, 2.98, 3.24, 3.24, 3.37]}, "next_atom_beyond_those_A": 4.28, "Voronoi_volume_A3": 17.4, "from_the_nearest_W_site_A": 0.23, "Bader_charge_e": -0.25}, "emptiest_W_site_before_it_was_emptied": {"height_A": 2.63, "neighbours_A": {"W": [2.73, 2.73, 2.74, 2.74, 2.74, 2.75, 2.75, 2.78, 3.16, 3.16, 3.16, 3.16, 3.17, 3.21]}, "next_atom_beyond_those_A": 4.47, "Voronoi_volume_A3": 15.9}, "nearest_atom_to_that_site_now_A": 2.52, "Cu_to_that_A": 2.52, "over_the_lowest_form_eV": {"r²SCAN": 0.74}}, {"form": "H", "Cu": {"height_A": 2.64, "neighbours_A": {"W": [2.7, 2.71, 2.72, 2.73, 2.73, 2.74, 2.75, 2.78, 3.08, 3.09, 3.13, 3.14, 3.21]}, "next_atom_beyond_those_A": 4.44, "Voronoi_volume_A3": 15.9, "from_the_nearest_W_site_A": 0.04, "Bader_charge_e": -0.36}, "emptiest_W_site_before_it_was_emptied": {"height_A": 1.37, "neighbours_A": {"W": [2.72, 2.73, 2.73, 2.74, 2.74, 2.74, 2.79, 2.79, 3.15, 3.16, 3.16, 3.19, 3.19]}, "next_atom_beyond_those_A": 3.88, "Voronoi_volume_A3": 16.2}, "nearest_atom_to_that_site_now_A": 2.58, "Cu_to_that_A": 3.16, "over_the_lowest_form_eV": {"r²SCAN": 0.87}}], "lowest_form_over_the_lowest_state_of_Cu_here_eV": {"r²SCAN": 2.89, "PBEsol": 2.87, "RPBE": 2.62}, "main_hops": [{"hop": 1, "between_forms": ["A", "B"], "atoms_that_move_A": [["Cu", 2.37]], "Cu_at_the_top": {"height_A": 1.26, "neighbours_A": {"W": [2.61, 2.61, 2.65, 2.7, 2.7, 2.79, 2.9]}, "next_atom_beyond_those_A": 3.27, "Voronoi_volume_A3": 18.9, "Bader_charge_e": -0.24}, "top_over_its_two_ends_eV": {"r²SCAN": [0.31, 0.17]}, "top_over_the_lowest_form_eV": {"r²SCAN": 0.31}}, {"hop": 2, "between_forms": ["D", "E"], "atoms_that_move_A": [["Cu", 2.36]], "Cu_at_the_top": {"height_A": 1.96, "neighbours_A": {"W": [2.63, 2.64, 2.65, 2.65, 2.66, 2.66]}, "next_atom_beyond_those_A": 3.31, "Voronoi_volume_A3": 19.0, "Bader_charge_e": -0.22}, "top_over_its_two_ends_eV": {"r²SCAN": [0.49, 0.48]}, "top_over_the_lowest_form_eV": {"r²SCAN": 0.9}}, {"hop": 3, "between_forms": ["F", "C"], "atoms_that_move_A": [["W", 2.65]], "W_at_the_top": {"height_A": 1.31, "neighbours_A": {"W": [2.65, 2.65, 2.66, 2.76, 2.77, 2.87, 3.13, 3.13], "Cu": [2.95]}, "next_atom_beyond_those_A": 3.62, "Voronoi_volume_A3": 19.2, "Bader_charge_e": 0.09}, "top_over_its_two_ends_eV": {"r²SCAN": [1.48, 1.67]}, "top_over_the_lowest_form_eV": {"r²SCAN": 1.96}}, {"hop": 4, "between_forms": ["B", "one that isn't listed"], "atoms_that_move_A": [["W", 2.5]], "W_at_the_top": {"height_A": 2.08, "neighbours_A": {"W": [2.63, 2.66, 2.69, 2.74, 2.74], "Cu": [2.68]}, "next_atom_beyond_those_A": 3.19, "Voronoi_volume_A3": 19.3, "Bader_charge_e": 0.14}, "top_over_the_lowest_form_eV": {"r²SCAN": 1.97}}, {"hop": 5, "between_forms": ["H", "G"], "atoms_that_move_A": [["W", 2.56]], "W_at_the_top": {"height_A": 1.85, "neighbours_A": {"W": [2.62, 2.67, 2.72, 2.73, 2.74, 3.01, 3.2, 3.27], "Cu": [2.64]}, "next_atom_beyond_those_A": 3.52, "Voronoi_volume_A3": 19.0, "Bader_charge_e": 0.11}, "top_over_its_two_ends_eV": {"r²SCAN": [1.18, 1.31]}, "top_over_the_lowest_form_eV": {"r²SCAN": 2.05}}], "lowest_route_along_[1-10]": {"hops_in_a_repeat": 14, "repeat_A": {"[1-10]": 4.48, "[11-1]": 0.0}, "highest_hop": 5, "migration_barrier_eV": {"r²SCAN": 2.05, "PBEsol": 1.87, "RPBE": 1.86}}, "lowest_route_along_[11-1]": {"hops_in_a_repeat": 5, "repeat_A": {"[1-10]": 0.0, "[11-1]": 2.74}, "highest_hop": 3, "migration_barrier_eV": {"r²SCAN": 1.96, "PBEsol": 1.81, "RPBE": 1.74}}}, {"defect": "Cu as an interstitial, or on a site beside an interstitial W atom", "searched": {"PET-MAD": {"starts": 122, "forms": 24, "paths": 688}, "r²SCAN": {"forms": 5, "paths": 12, "further_tops_looked_at": 46}}, "forms": [{"form": "A", "Cu": {"height_A": 0.0, "neighbours_A": {"W": [2.19, 2.24, 2.24, 2.4, 2.4, 2.62]}, "next_atom_beyond_those_A": 2.93, "Voronoi_volume_A3": 12.2, "from_the_nearest_W_site_A": 1.66, "Bader_charge_e": -0.89}, "over_the_lowest_form_eV": {"r²SCAN": 0.0}}, {"form": "B", "Cu": {"height_A": 1.31, "neighbours_A": {"W": [2.18, 2.19]}, "next_atom_beyond_those_A": 2.6, "Voronoi_volume_A3": 13.4, "from_the_nearest_W_site_A": 0.91, "Bader_charge_e": -0.61}, "W_atom_farthest_off_a_site": {"height_A": 1.22, "neighbours_A": {"Cu": [2.18], "W": [2.37]}, "next_atom_beyond_those_A": 2.66, "Voronoi_volume_A3": 14.3, "from_the_nearest_W_site_A": 1.28}, "Cu_to_that_A": 2.18, "host_atoms_well_off_their_sites": 2, "over_the_lowest_form_eV": {"r²SCAN": 0.08}}, {"form": "C", "Cu": {"height_A": 1.31, "neighbours_A": {"W": [2.19, 2.21, 2.27, 2.33, 2.5, 2.62]}, "next_atom_beyond_those_A": 2.94, "Voronoi_volume_A3": 12.2, "from_the_nearest_W_site_A": 1.52, "Bader_charge_e": -0.87}, "over_the_lowest_form_eV": {"r²SCAN": 1.04}}], "lowest_form_over_the_lowest_state_of_Cu_here_eV": {"r²SCAN": 4.4, "PBEsol": 4.39, "RPBE": 4.32}, "main_hops": [{"hop": 1, "between_forms": ["B", "C"], "atoms_that_move_A": [["Cu", 1.61], ["W", 0.88]], "Cu_at_the_top": {"height_A": 1.34, "neighbours_A": {"W": [2.16, 2.23, 2.3, 2.43, 2.44]}, "next_atom_beyond_those_A": 2.81, "Voronoi_volume_A3": 12.7, "Bader_charge_e": -0.79}, "top_over_its_two_ends_eV": {"r²SCAN": [1.27, 0.32]}, "top_over_the_lowest_form_eV": {"r²SCAN": 1.35}}, {"hop": 2, "between_forms": ["C", "C"], "atoms_that_move_A": [["Cu", 1.5]], "Cu_at_the_top": {"height_A": 0.64, "neighbours_A": {"W": [2.15, 2.21, 2.31, 2.39, 2.63, 2.69, 2.75]}, "next_atom_beyond_those_A": 3.24, "Voronoi_volume_A3": 12.9, "Bader_charge_e": -0.74}, "top_over_its_two_ends_eV": {"r²SCAN": [0.34, 0.34]}, "top_over_the_lowest_form_eV": {"r²SCAN": 1.38}}, {"hop": 3, "between_forms": ["A", "C"], "atoms_that_move_A": [["Cu", 2.98]], "Cu_at_the_top": {"height_A": 0.03, "neighbours_A": {"W": [2.14, 2.24, 2.34, 2.39]}, "next_atom_beyond_those_A": 2.7, "Voronoi_volume_A3": 13.1, "Bader_charge_e": -0.71}, "top_over_its_two_ends_eV": {"r²SCAN": [1.43, 0.4]}, "top_over_the_lowest_form_eV": {"r²SCAN": 1.43}}], "lowest_route_along_[1-10]": {"hops_in_a_repeat": 3, "repeat_A": {"[1-10]": 4.48, "[11-1]": 0.0}, "highest_hop": 2, "migration_barrier_eV": {"r²SCAN": 1.38, "PBEsol": 1.33, "RPBE": 1.29}}, "lowest_route_along_[11-1]": {"hops_in_a_repeat": 3, "repeat_A": {"[1-10]": 4.48, "[11-1]": 2.74}, "highest_hop": 3, "migration_barrier_eV": {"r²SCAN": 1.43, "PBEsol": 1.4, "RPBE": 1.35}}}], "result": {"in the perfect crystal": {"carried_in_r²SCAN_by": "Cu in place of W, with one W vacancy", "activation_energy_eV": {"r²SCAN": 5.3, "PBEsol": 5.01, "RPBE": 4.75}}, "along [1-10]": {"carried_in_r²SCAN_by": "Cu in place of W, with one W vacancy", "activation_energy_eV": {"r²SCAN": 4.94, "PBEsol": 4.74, "RPBE": 4.48}}, "along [11-1]": {"carried_in_r²SCAN_by": "Cu in place of W, with one W vacancy", "activation_energy_eV": {"r²SCAN": 4.85, "PBEsol": 4.68, "RPBE": 4.37}}, "segregation_energy_eV_negative_if_bound": {"r²SCAN": -0.45, "PBEsol": -0.38, "RPBE": -0.37}, "easiest_top_over_the_lowest_state_in_the_perfect_crystal_eV": {"r²SCAN": 4.4, "PBEsol": 4.3, "RPBE": 4.0}, "easiest_direction_less_the_perfect_crystal_eV": {"r²SCAN": -0.45, "PBEsol": -0.33, "RPBE": -0.39}, "agreement": "The methods agree on the sign. In r²SCAN, PBEsol and RPBE the activation energy is lower along the boundary. They span 0.12 eV, or 27% of the largest.", "with_the_segregation_energy_counted": {"about": "That difference plus the segregation energy is the change in the activation energy of the flux of Cu, while it's dilute and in equilibrium with the perfect crystal. A strongly bound one soon fills its sites, and then gains less.", "easiest_direction_less_the_perfect_crystal_eV": {"r²SCAN": -0.9, "PBEsol": -0.71, "RPBE": -0.76}, "agreement": "The methods agree on the sign. In r²SCAN, PBEsol and RPBE that flux has a lower activation energy along the boundary. They span 0.19 eV, or 21% of the largest."}, "log10_rates": {"about": "The common logarithm of (kT/h) exp(−E/kT), per second, with that activation energy as E. The prefactor is assumed, and entropies and correlation are left out, so it may be off by a few powers of ten.", "at_100_C": {"easiest direction": {"r²SCAN": -52.6, "PBEsol": -50.3, "RPBE": -46.1, "spread": 6.5}, "perfect crystal": {"r²SCAN": -58.7, "PBEsol": -54.8, "RPBE": -51.3, "spread": 7.4}}, "at_400_C": {"easiest direction": {"r²SCAN": -23.2, "PBEsol": -21.9, "RPBE": -19.6, "spread": 3.6}, "perfect crystal": {"r²SCAN": -26.5, "PBEsol": -24.4, "RPBE": -22.4, "spread": 4.1}}}}, "structures": {"of": "Cu in place of W, with one W vacancy, at the boundary, relaxed in r²SCAN", "cell_A": [[8.9633, 0.0, 0.0], [4.4816, 8.2333, 0.0], [0.0, 0.0, 26.0521]], "boundary_at_z_A": 13.03, "symbols": "W W W W W W W W W W W W W W W W W W W W W W W W W W W W W W W W W W W W W W W W W W W W W W W W W W W W W W W W W W W W W W W W W W W W W W W W W W W W W W W W W W W W W W W W W W W W W W W W W W W W W W W W W W W W W W W W W W W W W W Cu", "lowest_form_A": [[0.0, 0.48, 0.0], [2.24, 2.29, 1.37], [2.24, 2.29, 24.68], [4.48, 0.48, 0.0], [6.72, 2.29, 1.37], [6.72, 2.29, 24.68], [4.48, 3.22, 0.0], [6.72, 5.03, 1.37], [6.72, 5.03, 24.68], [4.48, 5.97, 0.0], [6.72, 7.78, 1.37], [6.72, 7.78, 24.68], [8.96, 3.22, 0.0], [11.2, 5.03, 1.37], [11.2, 5.03, 24.68], [8.96, 5.97, 0.0], [11.2, 7.78, 1.37], [11.2, 7.78, 24.68], [0.0, 1.38, 2.64], [2.24, 0.45, 3.94], [0.0, 2.28, 5.24], [2.24, 1.37, 6.56], [0.0, 0.45, 7.83], [2.24, 2.27, 9.18], [-0.0, 1.35, 10.41], [0.03, 2.26, 12.98], [2.24, 0.49, 14.3], [0.02, 1.39, 15.62], [2.24, 2.3, 16.89], [0.0, 0.48, 18.21], [2.24, 1.39, 19.51], [0.0, 2.3, 20.82], [2.24, 0.46, 22.11], [0.0, 1.38, 23.41], [4.48, 1.38, 2.64], [6.72, 0.45, 3.94], [4.48, 2.28, 5.24], [6.72, 1.36, 6.53], [4.48, 0.45, 7.83], [6.72, 2.28, 9.11], [4.49, 1.35, 10.41], [6.72, 0.4, 11.65], [4.46, 2.26, 12.98], [6.73, 0.5, 14.37], [4.47, 1.39, 15.62], [6.72, 2.31, 16.93], [4.48, 0.48, 18.21], [6.72, 1.39, 19.52], [4.48, 2.3, 20.82], [6.72, 0.46, 22.11], [4.48, 1.38, 23.41], [4.48, 4.12, 2.64], [6.72, 3.19, 3.94], [4.49, 5.02, 5.23], [6.72, 4.11, 6.54], [4.47, 3.2, 7.84], [6.72, 5.02, 9.12], [4.46, 4.07, 10.43], [6.72, 3.18, 11.66], [4.5, 5.01, 12.99], [6.73, 3.23, 14.38], [4.47, 4.13, 15.63], [6.72, 5.06, 16.93], [4.48, 3.22, 18.21], [6.72, 4.13, 19.52], [4.48, 5.04, 20.82], [6.72, 3.2, 22.11], [4.48, 4.13, 23.41], [4.48, 6.87, 2.64], [6.72, 5.93, 3.94], [4.49, 7.77, 5.23], [6.72, 6.85, 6.54], [4.48, 5.94, 7.83], [6.72, 7.79, 9.14], [4.51, 6.84, 10.41], [6.72, 5.95, 11.66], [4.51, 7.77, 13.01], [6.73, 5.97, 14.39], [4.49, 6.88, 15.62], [6.72, 7.8, 16.92], [4.48, 5.97, 18.22], [6.72, 6.88, 19.52], [4.48, 7.79, 20.82], [6.72, 5.95, 22.11], [4.48, 6.87, 23.41], [8.96, 4.12, 2.64], [11.2, 3.19, 3.95], [8.96, 5.02, 5.23], [11.2, 4.1, 6.54], [8.97, 3.2, 7.84], [11.21, 5.01, 9.14], [8.99, 4.07, 10.43], [8.95, 5.01, 12.99], [11.21, 3.26, 14.26], [8.98, 4.13, 15.63], [11.21, 5.06, 16.91], [8.97, 3.22, 18.21], [11.21, 4.13, 19.51], [8.96, 5.04, 20.82], [11.2, 3.2, 22.11], [8.96, 4.13, 23.41], [8.96, 6.87, 2.64], [11.2, 5.94, 3.94], [8.96, 7.77, 5.23], [11.2, 6.84, 6.53], [8.97, 5.94, 7.83], [11.2, 7.76, 9.11], [8.94, 6.84, 10.41], [11.21, 5.89, 11.65], [8.94, 7.77, 13.01], [11.21, 5.99, 14.35], [8.96, 6.88, 15.62], [11.21, 7.81, 16.92], [8.97, 5.97, 18.22], [11.2, 6.87, 19.52], [8.96, 7.79, 20.82], [11.2, 5.95, 22.11], [8.96, 6.87, 23.41], [2.24, 0.71, 11.67]], "top_of_the_easiest_route_A": [[0.0, 0.48, 0.0], [2.24, 2.29, 1.37], [2.24, 2.29, 24.68], [4.48, 0.48, 0.0], [6.72, 2.29, 1.37], [6.72, 2.29, 24.68], [4.48, 3.22, 0.0], [6.72, 5.03, 1.37], [6.72, 5.03, 24.68], [4.48, 5.97, 0.0], [6.72, 7.78, 1.37], [6.72, 7.78, 24.68], [8.96, 3.22, 0.0], [11.2, 5.03, 1.37], [11.2, 5.03, 24.68], [8.96, 5.97, 0.0], [11.2, 7.78, 1.37], [11.2, 7.78, 24.68], [0.0, 1.39, 2.64], [2.24, 0.47, 3.94], [0.0, 2.32, 5.24], [2.24, 1.42, 6.53], [0.0, 0.51, 7.83], [2.24, 2.33, 9.16], [0.01, 1.43, 10.4], [-0.03, 2.31, 12.97], [-0.02, 1.3, 15.65], [2.24, 2.22, 16.99], [0.0, 0.41, 18.23], [2.24, 1.34, 19.53], [0.0, 2.26, 20.82], [2.24, 0.43, 22.11], [0.0, 1.37, 23.41], [4.48, 1.39, 2.64], [6.72, 0.47, 3.94], [4.48, 2.32, 5.23], [6.72, 1.41, 6.53], [4.48, 0.51, 7.83], [6.72, 2.35, 9.11], [4.48, 1.43, 10.4], [6.73, 0.52, 11.65], [4.52, 2.3, 12.97], [6.73, 0.36, 14.34], [4.5, 1.3, 15.65], [6.72, 2.23, 16.94], [4.48, 0.41, 18.23], [6.72, 1.33, 19.52], [4.48, 2.26, 20.82], [6.72, 0.43, 22.11], [4.48, 1.37, 23.41], [4.48, 4.14, 2.64], [6.72, 3.22, 3.94], [4.48, 5.06, 5.23], [6.72, 4.16, 6.53], [4.48, 3.26, 7.83], [6.72, 5.09, 9.12], [4.48, 4.18, 10.4], [6.73, 3.28, 11.68], [4.49, 5.03, 13.06], [6.72, 3.16, 14.4], [4.46, 4.02, 15.63], [6.72, 4.99, 16.94], [4.49, 3.16, 18.23], [6.72, 4.08, 19.51], [4.49, 5.0, 20.82], [6.72, 3.18, 22.11], [4.48, 4.12, 23.41], [4.48, 6.88, 2.64], [6.72, 5.96, 3.94], [4.48, 7.81, 5.23], [6.72, 6.91, 6.54], [4.48, 6.0, 7.83], [6.72, 7.84, 9.13], [4.51, 6.94, 10.44], [6.72, 6.06, 11.67], [4.56, 7.76, 13.06], [6.72, 5.86, 14.4], [4.5, 6.8, 15.64], [6.72, 7.75, 16.86], [4.48, 5.9, 18.22], [6.72, 6.83, 19.5], [4.48, 7.75, 20.82], [6.72, 5.92, 22.11], [4.48, 6.86, 23.42], [8.96, 4.14, 2.64], [11.2, 3.22, 3.94], [8.96, 5.06, 5.23], [11.2, 4.15, 6.54], [8.97, 3.26, 7.83], [11.2, 5.11, 9.13], [8.97, 4.18, 10.4], [11.21, 3.33, 11.69], [8.96, 5.03, 13.06], [11.21, 2.22, 14.34], [9.0, 4.02, 15.63], [11.21, 4.96, 16.91], [8.96, 3.16, 18.23], [11.21, 4.08, 19.53], [8.96, 5.0, 20.82], [11.2, 3.18, 22.11], [8.96, 4.12, 23.41], [8.96, 6.88, 2.64], [11.2, 5.96, 3.94], [8.96, 7.81, 5.23], [11.2, 6.9, 6.53], [8.97, 6.0, 7.83], [11.2, 7.84, 9.12], [8.94, 6.94, 10.44], [11.21, 6.06, 11.7], [8.89, 7.76, 13.06], [11.21, 5.84, 14.39], [8.95, 6.8, 15.63], [11.21, 7.72, 16.93], [8.96, 5.9, 18.22], [11.2, 6.82, 19.51], [8.96, 7.74, 20.82], [11.2, 5.92, 22.11], [8.96, 6.86, 23.41], [2.24, 0.64, 11.84]]}, "notes_on_the_results": {"doubts": ["For Cu as an interstitial, or on a site beside an interstitial W atom, at the boundary: at its highest point along [1-10] the two sides have sheared by 0.4 Å, which one defect couldn't do to a wide boundary, so that barrier may depend on the cell's width."]}, "run_times": ["search for forms and paths on the learned potential PET-MAD, 27 runs (119 to 129 atoms): 1 to 1,588 s each on 8 vCPUs (AMD EPYC, AMD EPYC 9755, Intel Xeon).", "search for forms and paths on the learned potential PET-MAD, 2 runs (119 to 121 atoms): 593 to 4,447 s each on 16 vCPUs (AMD EPYC).", "force constants on the learned potential PET-MAD, from which DFT's optimiser starts, 20 runs (119 to 121 atoms): 26 to 129 s each on 8 vCPUs (AMD EPYC, AMD EPYC 9755, Intel Xeon).", "r²SCAN relaxations of forms, paths and saddles in the DFT code, 27 runs (119 to 121 atoms): 13 to 188 s each on one H100.", "r²SCAN single point, with a search for lower electronic states, in the DFT code, 27 runs (119 to 128 atoms): 34 to 67 s each on one H100.", "PBEsol stresses of the perfect crystal, for its lattice, in the DFT code (1 atoms): 4 s on 16 vCPUs (AMD EPYC).", "PBEsol single point, with a search for lower electronic states, in the DFT code, 12 runs (119 to 128 atoms): 16 to 27 s each on one H100.", "RPBE stresses of the perfect crystal, for its lattice, in the DFT code (1 atoms): 5 s on 16 vCPUs (AMD EPYC).", "RPBE single point, with a search for lower electronic states, in the DFT code, 12 runs (119 to 128 atoms): 16 to 39 s each on one H100.", "r²SCAN relaxations of forms, paths and saddles in the DFT code, 6 runs (127 to 128 atoms): 354 to 1,187 s each on 8 vCPUs (AMD EPYC 9755).", "PBEsol single point, with a search for lower electronic states, in the DFT code (128 atoms): 95 s on 16 vCPUs (AMD EPYC).", "RPBE single point, with a search for lower electronic states, in the DFT code (128 atoms): 134 s on 16 vCPUs (AMD EPYC)."]}